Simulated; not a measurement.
{"step": "Ti(HN(CH3)2)(N(CH3)2)2Cp(NH)* → Ti(N(CH3)2)2Cp(NH)* + HN(CH3)2*", "abbreviations": {"Cp": "cyclopentadienyl, C5H5"}, "face": "TiN(100)", "about": "Part of a network of reactions for the thermal atomic layer deposition of TiN on itself. The slab was cut from the crystal at rev-vdW-DF2's lattice (a = 4.230 Å), and is 6.4 Å thick, with its lowest 50% of atoms held and N and Ti outermost. In rev-vdW-DF2 it had the lowest surface energy of 6 endings with the film's own formula, of 6 low-index faces that aren't polar, each in its smallest cell. In rev-vdW-DF2's tests of this slab with Cl, CO and an adatom, a finer k-mesh than the energies' moved an energy of adsorption by up to 0.03 eV (1.4%), a wider cell (where the site was the same) by 0.010 eV (0.5%), and more held layers by 0.12 eV (6.2%), where the percentages are of those energies' mean size. Its low work function can bring the program's warning of density in the vacuum, but 7.5 Å more vacuum moved the energies of NH₃, NH₂ and Br by under 0.001 eV (0.1% of their binding). Vibrations are taken on a rigid slab, so by the reduced mass the stretch of a bond to one of its N, other than H's, can be a quarter or more too low.", "method": "Plane-wave PAW DFT in our DFT code. rev-vdW-DF2 made the structures and vibrations, from starts that learned potentials proposed, and r²SCAN+rVV10, optB88-vdW and RPBE are single points on those structures. optB88-vdW is close kin to rev-vdW-DF2, so their agreement shows little, and RPBE has no dispersion, so it binds large fragments too weakly. A star marks what is adsorbed. Each fragment is alone in its cell on a clean face, where a film that grows is crowded and rough. Energies are electronic, with no zero-point energy unless they say so. The slab is Ti60N60, with its lowest 60 atoms held, in a cell of 1.34 nm² by 27.5 Å, with a dipole correction. Its k-mesh is 2×2 shifted for structures and 2×2 shifted for energies, which are extrapolated from a Gaussian smearing of 0.2 eV. Each energy had a search for lower electronic states. rev-vdW-DF2's also tested for a magnet, and the other methods have spin only where it found one. Wavenumbers are with the slab held still, so by the reduced mass the stretch of a bond to one of its atoms is too low, by up to about half where that atom is much the lighter. Reactants and products are each at their lowest found, and apart, from runs that aren't among those timed here. Atoms count as bonded within 1.22 times the sum of their covalent radii plus 0.1 Å, and hollows of different stacking aren't told apart.", "search": "The learned potential PET-MAD began 18 scans and 40 guesses with the bonds half made, and refined the lowest, which it also tried at 24 other places. Another learned potential climbed from 32 copies of the lowest tops. A second search began from a low pose of Ti(HN(CH3)2)(N(CH3)2)2Cp(NH)* that DFT had relaxed. DFT tried 6 of the lowest paths, and a lower one may exist. Moves between sites and conformers are taken to be faster than the step. One calculator jumped between all these structures, which is the likely cause of any warning on its trajectory's energy.", "known_errors": ["Against 15 barriers of small molecules on Ru, Rh, Ir and NiAl, derived from measurements (three are those of functionals that match molecular beams, one of them RPBE), the mean absolute error was 0.41 eV (46% of the mean size) in rev-vdW-DF2, 0.50 (55%) in r²SCAN+rVV10, 0.35 (39%) in optB88-vdW and 0.16 (18%) in RPBE. On average rev-vdW-DF2 put the 7 from the gas 0.56 eV (77%) too low, the 5 splittings on the surface 0.29 eV (31%) too low and the 3 recombinations 0.28 eV (22%) too high. In rev-vdW-DF2, 29 differences between them of over 0.2 eV (0.87 on average) were 58% off, and 86% had the right sign. So rev-vdW-DF2 missed our pass mark (0.2 eV and 25%, with differences under 50% off and 85% right in sign). RPBE met it. Trends between faces are barely tested. No measured case had a halogen, a precursor or a large ligand, or was on Mo or a silicide.", "In all 26 whole reactions that were checked against tabulated enthalpies (of metal halides, carbonyls and RuO₄), all four methods put the way from the gaseous precursor to the film too far uphill, by a mean 1.6 to 1.9 eV a molecule (47% to 57% of the mean size). Their spread doesn't show this error, and how it's shared among the steps is unknown.", "A random 162 steps were searched again on PET-MAD alone, about three times as hard and from another seed. In rev-vdW-DF2 its top was over 0.1 eV lower (about 14% of a typical barrier) in 24, and that much higher in 11. Only 10 of the lower ones were converged saddles that lead to the products, and those were at most 0.5 eV lower.", "As a test of the program alone, VASP made r²SCAN+rVV10 single points on the same structures for 1099 steps of smaller fragments without spin. Its barriers differed from our DFT code's by a mean 0.004 eV (0.6% of their mean size), and by at most 0.03."], "outcome": "On the lowest proposed path DFT couldn't converge this step's saddle, so the barrier is only an estimate, which may be too high or too low. The top is no stationary point: DFT relaxed it with its reacting coordinates held where PET-MAD's path was highest, and with springs on any other bond within the adsorbate that was about to part. ", "reaction_energy_eV": {"rev-vdW-DF2": -0.56, "r²SCAN+rVV10": -0.57, "optB88-vdW": -0.54, "RPBE": -0.48, "range": "0.09 eV, 17% of their mean size (0.03 eV without RPBE)", "signs": "agree"}, "in_rev-vdW-DF2": {"apart": {"Ti(HN(CH3)2)(N(CH3)2)2Cp(NH)*": "Ti to 1 N and 4 Ti; N to 1 Ti (×3); C to 1 Ti", "Ti(N(CH3)2)2Cp(NH)*": "Ti to 1 N and 4 Ti; N to 1 Ti (×3)", "HN(CH3)2*": "N to 1 Ti"}, "at_the_top": {"bonds_to_the_slab_Å": {"Ti1–N(s)": [1.97], "Ti1–Ti(s)": [2.87, 2.96, 3.03, 3.1], "N16–Ti(s)": [2.2], "N25–Ti(s)": [2.2], "N40–Ti(s)": [1.97]}, "own_bonds_Å": {"C2–N6": 1.46, "N6–C8": 1.46, "Ti1–N16": 2.19, "C12–N16": 1.47, "N16–C17": 1.47, "Ti1–N25": 2.28, "C21–N25": 1.47, "N25–C26": 1.47, "C30–C32": 1.4, "C32–C34": 1.41, "Ti1–C36": 2.43, "C34–C36": 1.41, "C30–C38": 1.43, "C36–C38": 1.45, "Ti1–N40": 1.86}, "bader_charge_e": -0.97, "bader_charges_e": {"Ti1": 1.8, "C2": 0.34, "N6": -0.96, "C8": 0.34, "C12": 0.31, "N16": -1.15, "C17": 0.3, "C21": 0.31, "N25": -1.14, "C26": 0.3, "C30": -0.08, "C32": -0.05, "C34": -0.05, "C36": -0.24, "C38": -0.27, "N40": -1.27}, "work_function_eV": {"clean": 3.18, "with_it": 3.22}, "d_band_centre_of_the_bonded_atoms_when_clean_eV": 0.79, "largest_move_of_a_slab_atom_Å": 0.29, "structure_Å": "Ti1 0.00 0.00 2.07; C2 -2.86 0.77 5.80; H3 -3.12 1.00 6.86; H4 -3.73 0.99 5.17; H5 -2.67 -0.31 5.73; N6 -1.69 1.49 5.32; H7 -1.89 2.49 5.29; C8 -0.52 1.27 6.17; H9 -0.23 0.21 6.11; H10 -0.70 1.51 7.24; H11 0.33 1.88 5.81; C12 -2.49 -1.78 2.75; H13 -3.00 -0.87 2.43; H14 -2.47 -1.81 3.86; H15 -3.09 -2.68 2.44; N16 -1.14 -1.86 2.20; C17 -0.56 -3.11 2.70; H18 0.48 -3.23 2.40; H19 -1.16 -3.99 2.34; H20 -0.60 -3.15 3.81; C21 0.44 3.08 2.76; H22 -0.60 3.07 2.42; H23 0.46 3.08 3.87; H24 0.93 4.04 2.45; N25 1.19 1.94 2.22; C26 2.55 2.08 2.77; H27 3.23 1.31 2.41; H28 2.97 3.08 2.49; H29 2.55 2.04 3.88; C30 2.79 -2.51 2.95; H31 3.48 -3.09 2.34; C32 2.25 -2.91 4.18; H33 2.37 -3.88 4.65; C34 1.49 -1.84 4.69; H35 0.94 -1.84 5.64; C36 1.55 -0.76 3.78; H37 1.35 0.28 4.07; C38 2.37 -1.18 2.66; H39 2.96 -0.49 2.05; N40 -1.58 0.99 2.08; H41 -1.98 1.29 2.98; Ti(s) -1.79 1.13 0.13; Ti(s) 1.19 1.87 0.02; Ti(s) -1.05 -1.84 0.00; Ti(s) 1.95 -1.13 -0.05; N(s) 0.09 0.00 0.10"}}, "notes": ["Whatever has over nine atoms other than H is in a wider cell than the rest. Each energy is taken against its own cell's clean slab.", "Another path has a saddle in rev-vdW-DF2, at +1.07 eV from this top.", "In RPBE the top lies below the reactants or the products, so the barrier is only the rise to the higher of those."], "run_times": ["a search for a fragment's poses with the learned potential PET-MAD (161 atoms): 2,817 s on 16 vCPUs (AMD EPYC).", "a search for a step's saddles with the learned potential PET-MAD, 2 runs (161 atoms): 2,821 to 5,979 s each on 16 vCPUs (AMD EPYC, Intel Xeon).", "rev-vdW-DF2 search for a saddle and its ends in our DFT code, with the learned potential PET-MAD choosing the steps, 3 runs (161 atoms): 879 to 3,812 s each on 16 vCPUs (AMD EPYC).", "rev-vdW-DF2 relaxation of a slab in our DFT code (120 atoms): 53 s on 16 vCPUs (AMD EPYC).", "rev-vdW-DF2 single point on a slab in our DFT code, with a search for lower electronic states, 3 runs (120 to 161 atoms): 42 to 694 s each on 16 vCPUs (AMD EPYC).", "r²SCAN+rVV10 single point on a slab in our DFT code, with a search for lower electronic states, 2 runs (120 to 161 atoms): 246 to 413 s each on 16 vCPUs (AMD EPYC, Intel Xeon).", "optB88-vdW single point on a slab in our DFT code, with a search for lower electronic states, 2 runs (120 to 161 atoms): 58 to 59 s each on 16 vCPUs (AMD EPYC).", "RPBE single point on a slab in our DFT code, with a search for lower electronic states, 2 runs (120 to 161 atoms): 42 to 68 s each on 16 vCPUs (AMD EPYC, Intel Xeon).", "searches for saddles and their ends with a learned potential, and not DFT (161 atoms): 46 s on one shared H100.", "rev-vdW-DF2 force constants of an adsorbate by finite differences in our DFT code, 7 runs (161 atoms): 876 to 3,272 s each on 16 vCPUs (AMD EPYC, Intel Xeon)."]}